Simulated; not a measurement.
{"formula": "NaCoVSe3", "space_group": "P2_1/m", "property": "band gap", "method": {"name": "HSE06, without phonons or spin–orbit coupling", "program": "dft", "known_error": "In our tests on 44 magnetic insulators of 3d metals, HSE06 missed the measured gap, mostly an edge of absorption, by 0.7 eV on average, and was usually too wide."}, "notes": ["The least direct gap is taken within one spin.", "HSE06 can open a false gap in a magnetic chalcogenide, pnictide or intermetallic compound of V, Cr, Fe, Co or Ni that is really a metal, or make a real gap far too wide: in one of our tests three times the measured one.", "The remaining notes are on the crystal's structure and ground state.", "Without a U, r²SCAN can turn an insulating sulfide or selenide with moments into a metal, as r²SCAN did GaV₄S₈ in our tests, though most such metals had no gap in HSE06 either.", "r²SCAN can give a metal moments that are too large, or that the real one lacks, and can choose the wrong order."], "structure": {"cell": {"a": 7.782, "b": 3.595, "c": 9.317, "beta": 110.21}, "sites": [["Na", "2e", 0.2558, 0.25, 0.2287], ["Co", "2e", 0.4233, 0.25, 0.8985], ["V", "2e", 0.8107, 0.25, 0.3335], ["Se", "2e", 0.4084, 0.25, 0.6434], ["Se", "2e", 0.7506, 0.25, 0.0462], ["Se", "2e", 0.9422, 0.25, 0.6316]], "relaxed_in": "r²SCAN", "starting_structure": "a calculated one from the Open Quantum Materials Database"}, "values": {"band_gap_eV": 0.5, "gap_type": "between opposite spins", "valence_top_at": "Γ", "conduction_bottom_at": "Γ", "least_direct_gap_eV": 0.87, "least_direct_gap_at": "Γ"}, "ground_state": {"method": "r²SCAN", "program": "dft", "energy_above_hull_meV_per_atom": 24, "band_gap_eV": 0.0, "magnetic_order": "ferrimagnetic"}, "notes_on_the_results": {"notes": ["The valence top is in the majority spin, and the conduction bottom in the other."]}, "run_times": {"this_property": ["HSE06 single point with band energies, 3 runs (12 atoms, 70 k-points, spin-polarised): from 3.5 min to 4.2 min (both of those: bands at 8 k-points) on 16 vCPUs (Intel Xeon), summing to 11 min.", "PBEsol+U single point, 5 runs (12 atoms, 12 k-points, spin-polarised): 31 to 46 s each on 4 vCPUs (Intel Xeon), summing to 3.2 min.", "PBEsol+U search for the lowest filling of the orbitals (12 atoms, 12 k-points, spin-polarised, light settings): 3.4 min on 4 vCPUs (Intel Xeon).", "PBEsol+U single point (12 atoms, 12 k-points, spin-polarised): 14 s on 4 vCPUs (Intel Xeon).", "Together these used 3.5 vCPU-hours."]}}